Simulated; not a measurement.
{"formula": "K2PbBr4", "space_group": "Cmmm", "property": "relaxed structure and formation energy", "method": {"name": "r²SCAN+rVV10", "program": "dft"}, "notes": ["A learned potential took the relaxation's first steps, and DFT finished it. No distortion of lower symmetry was looked for, except any that an order of spins or orbitals brings, so the crystal may be unstable against one.", "The values with spin–orbit coupling rest on a further run, with no atom moved. All the others leave it out. In our tests on four compounds of Pb, formation energies lay 0.12 eV per atom below measured enthalpies on average without the coupling, and 0.03 below with it.", "The hull is built from a list of measured and predicted phases of these elements, in the same method. Most of those were relaxed by a learned potential and then loosely by DFT, which in a few left the potential's cell as it was.", "Without spin–orbit coupling, which lowers free atoms of Tl, Pb, Bi and Po, the cohesive energy is too high.", "A label such as Br1 counts that element's sites, in the structure's order.", "The formation energy is relative to bcc K, fcc Pb and solid Br₂.", "Without spin–orbit coupling, the gap in r²SCAN+rVV10 of a halide of Tl or Pb is typically about 10% too narrow.", "With spin–orbit coupling a gap in r²SCAN+rVV10 is usually too narrow, so it needn't be nearer the real one than the gap without."], "values": {"formation_energy_eV_per_atom": -1.567, "energy_above_hull_meV_per_atom": 29, "cohesive_energy_eV_per_atom": 3.12, "band_gap_eV": 3.61, "gap_is_direct": false, "least_direct_gap_eV": 3.86, "density_g_per_cm3": 3.68, "volume_Å3_per_atom": 38.97, "magnetic_order": "none", "formation_energy_with_spin_orbit_eV_per_atom": -1.525, "band_gap_with_spin_orbit_eV": 3.11, "least_direct_gap_with_spin_orbit_eV": 3.35, "dimensions_of_bonding": 3, "is_polar": false, "nearest_neighbours_Å": {"Pb–Br": 3.03, "K–Br": 3.25}, "neighbours": {"K": "6 Br (4 at 3.25 and 2 at 3.27 Å) [KBr₆ octahedron, angles 83 to 97°]", "Pb": "6 Br (2 at 3.03 and 4 at 3.06 Å) [PbBr₆ octahedron, angles 86 to 94°]", "Br1": "2 Pb at 3.06 Å and 2 K at 3.27 Å", "Br2": "1 Pb at 3.03 Å and 4 K at 3.25 Å"}, "lowest_mixture_of_other_formulas": [{"formula": "KPb2Br5", "space_group": "P2_1/c", "share_of_atoms": 0.571, "formation_energy_eV_per_atom": -1.308, "structure_is_from": "the Materials Project"}, {"formula": "KBr", "space_group": "Fm-3m", "share_of_atoms": 0.429, "formation_energy_eV_per_atom": -1.979, "structure_is_from": "the Materials Project"}], "energy_above_that_mixture_meV_per_atom": 29}, "structure": {"cell": {"a": 9.329, "b": 13.027, "c": 4.489}, "sites": [["K", "4e", 0.25, 0.25, 0], ["Pb", "2c", 0.5, 0, 0.5], ["Br", "4g", 0.2775, 0, 0], ["Br", "4j", 0, 0.2677, 0.5]], "relaxed_in": "r²SCAN+rVV10", "before_relaxation": {"source": "a calculated one from the Alexandria database", "space_group": "Cmmm", "cell": {"a": 9.576, "b": 13.346, "c": 4.592}, "sites": [["K", "4e", 0.25, 0.25, 0], ["Pb", "2c", 0.5, 0, 0.5], ["Br", "4g", 0.2839, 0, 0], ["Br", "4j", 0, 0.2709, 0.5]]}}, "notes_on_the_results": {"notes": ["Through its 6 Br, Pb shares edges with 2 Pb. That count leaves out K.", "Another structure of this formula, one built by analogy with a form of K₂PbCl₄, in space group Pbam, lies 25 meV per atom below the crystal. That structure has a formation energy of −1.592 eV per atom and 35.1 Å³ per atom, and is listed with 14 atoms in its primitive cell. On its own mesh of k-points, that structure's gap is 3.2 eV in r²SCAN+rVV10.", "The relaxed crystal is itself among the listed phases, one from Alexandria.", "No moments survive from a start with parallel spins.", "The band gap is indirect, from the zone-boundary point k = (0, 0, 0.5) to the zone-boundary point k = (0.5, 0.5, 0). The least direct gap lies at the zone-boundary point k = (0.5, 0.5, 0). Here k is in the reciprocal axes of the conventional cell."], "on_the_method": {"known_error": "On compounds with a large volume per atom in our tests, it missed measured formation enthalpies by 0.06 eV per atom and volumes by 1.7% on average. Its competing phases and elements may have used any of our builds. Put on one zero, their energies agreed within 0.13 meV per atom in nine of ten, but about one magnetic run in fifty ended in another state."}}, "run_times": {"relaxation_and_ground_state": ["The learned potential PET-MAD, first guess at the structure, which DFT may not use (7 atoms): 15 s on 4 vCPUs (AMD EPYC).", "r²SCAN+rVV10 single point, 2 runs (7 atoms, 32 k-points): 10 s (spin-polarised) and 11 s on 4 vCPUs (Intel Xeon).", "r²SCAN+rVV10 relaxation (7 atoms, 32 k-points, 6 steps): 12 s on 4 vCPUs (Intel Xeon).", "r²SCAN+rVV10 relaxation (7 atoms, 144 k-points, 2 steps): 6 s on 16 vCPUs (AMD EPYC).", "r²SCAN+rVV10 single point with band energies (7 atoms, 32 k-points, bands at 80 k-points): 6 s on 16 vCPUs (Intel Xeon).", "r²SCAN+rVV10 single point with band energies (7 atoms, 32 k-points, bands at 50 k-points): 12 s on 4 vCPUs (Intel Xeon).", "r²SCAN+rVV10+SOC single point with band energies, 2 runs (7 atoms, 32 k-points): 6 s (bands at 11 k-points) and 9 s (with a search for the band edges over many further k-points) on 16 vCPUs (AMD EPYC).", "Together these used 11 vCPU-minutes."]}}